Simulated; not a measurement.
{"formula": "LaPtZn", "space_group": "P-62m", "property": "electric field gradients and quadrupole couplings", "method": {"name": "r²SCAN", "program": "dft", "known_error": "These runs use's own PAW data, which differ from the ground state's."}, "notes": ["The gradients are for atoms at rest. Vzz is the tensor's principal value of largest size. A coupling is the size of eQVzz/h, for the isotope's tabulated quadrupole moment Q (Stone, IAEA, INDC(NDS)-0833, 2021). A site's number counts its element's sites in the structure's order.", "Spin–orbit coupling is left out, which can move the gradients at and beside Pt. In our tests it moved some heavy elements' by next to nothing, and Bi's in Bi₂Se₃ by over half."], "caution": "Some of these results are doubtful; see the notes after them.", "values": {"sites": {"La": {"Vzz_1e21_V_per_m2": 5.16, "asymmetry": 0.65, "isotope": "139La", "quadrupole_coupling_size_MHz": 25.7, "highest_NQR_line_MHz": 5.26}, "Pt1": {"Vzz_1e21_V_per_m2": -0.7, "asymmetry": 0.0, "Vzz_axis": "along c"}, "Pt2": {"Vzz_1e21_V_per_m2": 26.9, "asymmetry": 0.0, "Vzz_axis": "along c"}, "Zn": {"Vzz_1e21_V_per_m2": 3.42, "asymmetry": 0.01, "isotope": "67Zn", "quadrupole_coupling_size_MHz": 10.1, "highest_NQR_line_MHz": 3.03}}}, "structure": {"cell": {"a": 7.457, "c": 4.066}, "sites": [["La", "3f", 0.4124, 0, 0], ["Pt", "1a", 0, 0, 0], ["Pt", "2d", "1/3", "2/3", 0.5], ["Zn", "3g", 0.7692, 0, 0.5]], "relaxed_in": "r²SCAN", "starting_structure": "a calculated one from the Open Quantum Materials Database"}, "ground_state": {"method": "r²SCAN", "program": "dft", "energy_above_hull_meV_per_atom": 9, "magnetic_order": "none"}, "notes_on_the_results": {"notes": ["At Pt1, a coarser mesh of k-points changes the gradient by 10%.", "By Löwdin's projections in the DFT code, Pt1's d orbitals hold 9.21 electrons, and dxy + dx²−y² − (dxz + dyz)/2 − dz² is −0.04, with z along the axis of Vzz; Pt2's d orbitals hold 9.05 electrons, and dxy + dx²−y² − (dxz + dyz)/2 − dz² is +0.05, with z along the axis of Vzz. These counts move charge from anions to cations, so they compare only between sites with like neighbours, and to about 0.03 electron. A positive imbalance makes Vzz more positive, but uneven p orbitals, which aren't counted, often outweigh it.", "The gradient at Pt1 and Pt2 is what is left of large parts that cancel.", "At La and Zn, a coarser mesh of k-points may change the gradient by up to a quarter, or by 0.04 × 10²¹ V/m² where it is small.", "We haven't compared a gradient at Pt1 and Pt2 with measurement, so the known error doesn't cover it.", "The remaining notes are on the crystal's structure and ground state.", "The crystal lies 9 meV per atom above another structure of this formula, one built by analogy with a form of CePtZn, in space group Pnma."]}, "run_times": {"this_property": ["r²SCAN single point with electric field gradients (9 atoms, 2,420 k-points): 3.7 min on 4 vCPUs (Intel Xeon).", "r²SCAN single point with electric field gradients on a coarser k-mesh as a check (9 atoms, 1,296 k-points): 85 s on 4 vCPUs (Intel Xeon).", "r²SCAN single point (9 atoms, 588 k-points): 38 s on 4 vCPUs (AMD EPYC).", "Together these used 23 vCPU-minutes."]}}